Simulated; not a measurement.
{"formula": "ScNi5P", "space_group": "P4/mmm", "property": "relaxed structure and formation energy", "method": {"name": "r²SCAN", "program": "dft", "known_error": "On alloys and other crystals with few anions or none in our tests, it missed measured formation enthalpies by 0.05 eV per atom and volumes by 1.5% on average. Its competing phases and elements may have used any of our builds. Put on one zero, their energies agreed within 0.13 meV per atom in nine of ten, but about one magnetic run in fifty ended in another state."}, "notes": ["A learned potential took the relaxation's first steps, and DFT finished it. No distortion of lower symmetry was looked for, except any that an order of spins or orbitals brings, so the crystal may be unstable against one.", "The hull is built from a list of measured and predicted phases of these elements, in the same method. Most of those were relaxed by a learned potential and then loosely by DFT, which in a few left the potential's cell as it was.", "In our tests the cohesive energies of 22 transition metals missed by 0.4 eV per atom on average, and a compound carries its elements' errors in proportion.", "The states at the Fermi level are averaged over about 0.1 eV.", "A label such as Ni1 counts that element's sites, in the structure's order.", "The formation energy is relative to hcp Sc (ferromagnetic in r²SCAN, unlike the real metal; the moments lower that metal by about 40 meV per Sc atom), ferromagnetic fcc Ni and black P (measured enthalpies usually start from red P or else from white P, which lies higher).", "Our list of phases has no other structure of this formula, so none was compared."], "values": {"formation_energy_eV_per_atom": -0.486, "energy_above_hull_meV_per_atom": 65, "cohesive_energy_eV_per_atom": 4.87, "band_gap_eV": 0.0, "states_at_fermi_level_per_eV_per_atom": 0.29, "unenhanced_sommerfeld_coefficient_mJ_per_K2_per_mol_of_atoms": 0.67, "density_g_per_cm3": 7.28, "volume_Å3_per_atom": 12.04, "magnetic_order": "none", "dimensions_of_bonding": 3, "is_polar": false, "nearest_neighbours_Å": {"Ni–P": 2.23, "Sc–Ni": 2.57}, "neighbours": {"Sc": "12 Ni (4 at 2.57 and 8 at 2.63 Å) [cuboctahedron]", "Ni1": "4 Sc at 2.57 Å and 8 Ni at 2.63 Å [cuboctahedron]", "Ni2": "2 P at 2.23 Å (109° apart), 7 Ni (4 at 2.57, 1 at 2.58 and 2 at 2.63 Å) and 2 Sc at 2.63 Å", "P": "8 Ni at 2.23 Å [PNi₈ cube]"}, "shortest_distances_of_other_pairs_Å": {"Sc–Sc": 3.64}, "lowest_mixture_of_other_formulas": [{"formula": "Sc3Ni7P4", "space_group": "C2/m", "share_of_atoms": 0.5, "formation_energy_eV_per_atom": -0.986, "structure_is_from": "Alexandria"}, {"formula": "Ni", "share_of_atoms": 0.321}, {"formula": "ScNi4", "space_group": "C2/m", "share_of_atoms": 0.179, "formation_energy_eV_per_atom": -0.329, "structure_is_by_analogy": true}], "energy_above_that_mixture_meV_per_atom": 65}, "structure": {"cell": {"a": 3.637, "c": 6.374}, "sites": [["Sc", "1a", 0, 0, 0], ["Ni", "1c", 0.5, 0.5, 0], ["Ni", "4i", 0, 0.5, 0.2978], ["P", "1d", 0.5, 0.5, 0.5]], "relaxed_in": "r²SCAN", "before_relaxation": {"source": "a calculated one from the Alexandria database", "space_group": "P4/mmm", "cell": {"a": 3.676, "c": 6.429}, "sites": [["Sc", "1a", 0, 0, 0], ["Ni", "1c", 0.5, 0.5, 0], ["Ni", "4i", 0, 0.5, 0.2982], ["P", "1d", 0.5, 0.5, 0.5]]}}, "notes_on_the_results": {"notes": ["No lower state came from starting with parallel spins.", "Its electrons could fill whole bands, but these overlap the next by at least 1.39 eV."]}, "run_times": {"relaxation_and_ground_state": ["The learned potential PET-OMat, first guess at the structure, which DFT may not use (7 atoms): 12 s on 4 vCPUs (AMD EPYC).", "r²SCAN single point, 5 runs (7 atoms): from 6 s (100 k-points, spin-polarised) to 11 s (384 k-points, spin-polarised, light settings) on 4 vCPUs (AMD EPYC), summing to 46 s.", "r²SCAN relaxation (7 atoms, 392 k-points, 5 steps): 17 s on 4 vCPUs (AMD EPYC).", "r²SCAN single point with band energies (7 atoms, 512 k-points, bands at 233 k-points): 15 s on 4 vCPUs (AMD EPYC).", "Together these used 6.0 vCPU-minutes."]}}